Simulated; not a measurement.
{"formula": "CaTiWO6", "space_group": "P-31c", "property": "lattice thermal conductivity", "of": {"temperature_K": 300}, "method": {"name": "harmonic phonons by finite displacements in r²SCAN", "program": "Our DFT code for the forces and phonopy 4.13 for the interpolation, with our own scripts for the force constants and sums", "known_error": "In our tests of r²SCAN, 11 of 136 crystals with a measured structure had an imaginary mode, and in 7 crystals whose lowest mode was at 20i to 73i cm⁻¹, VASP's lay within 9 cm⁻¹ of it."}, "notes": ["The values leave out spin–orbit coupling.", "The remaining notes are on the crystal's structure and ground state.", "In a wide-gap oxide of Ti, V, Nb, Ta, Mo or W, the gap in r²SCAN is typically 0 to 15% below the measured edge of absorption, by our tests."], "caution": "Some of these results are doubtful; see the notes after them.", "values": {"conductivity_W_per_m_K": null}, "structure": {"cell": {"a": 5.125, "c": 9.985}, "sites": [["Ca", "2b", 0, 0, 0], ["Ti", "2c", "1/3", "2/3", 0.25], ["W", "2d", "2/3", "1/3", 0.25], ["O", "12i", 0.0057, 0.3752, 0.6435]], "relaxed_in": "r²SCAN", "starting_structure": "a calculated one from the Alexandria database"}, "ground_state": {"method": "r²SCAN", "program": "our DFT code", "energy_above_hull_meV_per_atom": 52, "magnetic_order": "none"}, "notes_on_the_results": {"notes": ["No conductivity was calculated, since the Boltzmann equation needs every phonon to be real.", "There are imaginary modes at 3 of the 4 wavevectors that were calculated. The lowest calculated mode is 115i cm⁻¹ at Γ. It has 60% of its kinetic energy on Ti and 34% on W, and moves the atoms mostly along c. Ti moves furthest. So the crystal would distort at 0 K, unless zero-point motion prevents it. Heat can make such a structure stable, which harmonic phonons can't show."]}, "run_times": {"this_property": ["Our DFT code, r²SCAN single point (18 atoms, 96 k-points): 18 s on 4 vCPUs (AMD EPYC).", "Our DFT code, r²SCAN single point, 47 runs: from 10 s (18 atoms, 96 k-points) to 42 s (36 atoms, 48 k-points) on 16 vCPUs, summing to 17 min.", "Our DFT code, r²SCAN DFPT permittivity and Born charges with their ground state (18 atoms, 48 k-points, further k-points of its own for the field's response): 14 s on 16 vCPUs (AMD EPYC).", "phonopy, phonon spectrum and thermal properties from given force constants (18 atoms): 5 s on 4 vCPUs (AMD EPYC).", "phonopy, phonon density of states from given force constants (18 atoms): 3 s on 4 vCPUs (AMD EPYC).", "Together these used 4.6 vCPU-hours."]}}